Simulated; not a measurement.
{"formula": "K3AgCr2O8", "space_group": "P-3m1", "property": "Bader charges", "method": {"name": "r²SCAN, with Bader's analysis of the density", "program": "our DFT code", "known_error": "In our tests on over 100 crystals, our DFT code's and VASP's mean charges of an element differed by 0.01 e in the median, and by about 0.3 e at most, in perchlorates, where our DFT code's match a calculation with all the electrons."}, "notes": ["Sites are numbered by element in the order of the structure's list, and are given only where an element's atoms differ by 0.05 e or more.", "A Bader charge is not an oxidation state: in a salt it's usually smaller, and in an alloy it also counts how the atoms share the space.", "Our own script averages the atoms' charges, and gives any maximum of the density on a bond between two like atoms of a non-metal or metalloid to those atoms.", "The remaining notes are on the crystal's structure and ground state.", "The gap in r²SCAN is typically 20 to 30% too narrow, by our tests."], "values": {"mean_charges_e": {"K": 0.88, "Ag": 0.83, "Cr": 2.16, "O": -0.97}, "charges_of_unlike_sites_e": {"O1": -0.91, "O2": -0.99}, "mean_basin_volumes_Å3": {"K": 19.0, "Ag": 17.1, "Cr": 7.2, "O": 16.5}}, "structure": {"cell": {"a": 5.814, "c": 7.528}, "sites": [["K", "1a", 0, 0, 0], ["K", "2d", "1/3", "2/3", 0.341], ["Ag", "1b", 0, 0, 0.5], ["Cr", "2d", "1/3", "2/3", 0.7815], ["O", "2d", "1/3", "2/3", 0.9966], ["O", "6i", 0.1797, 0.8203, 0.7038]], "relaxed_in": "r²SCAN", "starting_structure": "a calculated one, made by putting other elements into a structure from the Materials Project or the Crystallography Open Database and relaxing it with the learned potential PET-OMat"}, "ground_state": {"method": "r²SCAN", "program": "our DFT code", "energy_above_hull_meV_per_atom": 0, "magnetic_order": "none"}, "run_times": {"this_property": ["Our DFT code, r²SCAN single point with Bader charges (14 atoms, 240 k-points): 34 s on 4 vCPUs (Intel Xeon)."]}}